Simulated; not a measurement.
{"formula": "Gd3Mg2Au3Al", "space_group": "Amm2", "property": "Mössbauer parameters", "of": {"nucleus": "197Au"}, "method": {"name": "r²SCAN", "program": "dft", "known_error": "Those of linear gold(I) were 11 to 38% too small, and those of square-planar gold(III) up to 1.9 mm/s off, most of all where the measured one is near zero. These runs use the DFT code's usual PAW data, as the ground state did."}, "notes": ["The hyperfine field rests on the calculated magnetic order, leaves out its orbital and dipolar parts, which can be as large, and isn't given as a value. It has hardly been tested at this nucleus, and may be several times off.", "Spin–orbit coupling is left out, which can move the gradients at and beside Gd and Au. In our tests it moved some heavy elements' by next to nothing, and Bi's in Bi₂Se₃ by over half.", "The gradients are those of the magnetic state, whose order, uneven filling of the orbitals or slight distortion can give a site a gradient or an asymmetry that the structure's symmetry forbids.", "The line was fitted to shifts from −1.47 to +2.45 mm/s, so one outside that range may be further off.", "The remaining notes are on the crystal's structure and ground state.", "r²SCAN can choose the wrong magnetic order in a metal."], "caution": "Some of these results are doubtful; see the notes after them.", "structure": {"cell": {"a": 4.104, "b": 13.126, "c": 7.503}, "sites": [["Gd", "2a", 0, 0, 0], ["Gd", "4d", 0, 0.2058, 0.3716], ["Mg", "4e", 0.5, 0.1201, 0.6985], ["Au", "2a", 0, 0, 0.5637], ["Au", "4e", 0.5, 0.1649, 0.0829], ["Al", "2b", 0.5, 0, 0.3337]], "relaxed_in": "r²SCAN", "starting_structure": "a guess, made by putting other elements into another crystal's structure, and relaxing or resizing it with learned potentials"}, "values": {"sites": {"Au1": {"isomer_shift_mm_per_s": null, "quadrupole_splitting_mm_per_s": -0.63, "Vzz_1e21_V_per_m2": -5.97, "asymmetry": 0.09, "Vzz_axis": "along c", "contact_hyperfine_field_T": null}, "Au2": {"isomer_shift_mm_per_s": null, "quadrupole_splitting_mm_per_s": 2.63, "Vzz_1e21_V_per_m2": 23.8, "asymmetry": 0.49, "Vzz_axis": "along a", "contact_hyperfine_field_T": null}}}, "ground_state": {"method": "r²SCAN", "program": "dft", "energy_above_hull_meV_per_atom": 0, "magnetic_order": "antiferromagnetic"}, "notes_on_the_results": {"notes": ["The parameters are for atoms at rest. Velocities are for the γ ray of 77.3 keV. The splitting has the sign of eQVzz, for the ground level's tabulated quadrupole moment Q of +547 mb (Stone, IAEA, INDC(NDS)-0833, 2021). A site's number counts its element's sites in the structure's order.", "At Au1 the isomer shift comes out as +5.72 mm/s.", "At Au1, a coarser mesh of k-points changes the quadrupole splitting by 0.05 mm/s.", "At Au1 the calculation gives a contact hyperfine field of size 37.5 T.", "At Au2 the isomer shift comes out as +6.46 mm/s.", "At Au2 the calculation gives a contact hyperfine field of zero.", "By Löwdin's projections in the DFT code, Au1's d orbitals hold 9.64 electrons, and dxy + dx²−y² − (dxz + dyz)/2 − dz² is +0.02, with z along the axis of Vzz; Au2's d orbitals hold 9.57 electrons, and dxy + dx²−y² − (dxz + dyz)/2 − dz² is +0.02, with z along the axis of Vzz. These counts move charge from anions to cations, so they compare only between sites with like neighbours, and to about 0.03 electron. A positive imbalance makes Vzz more positive, but uneven p orbitals, which aren't counted, often outweigh it.", "The isomer shift is against a source in Pt, from the density at the nucleus by a straight line that is fitted to the measured shifts of 12 sites. It misses those by nearly a fifth of their range, so the shift isn't given as a value."]}, "run_times": {"this_property": ["r²SCAN single point with electric field gradients (18 atoms, 576 k-points, spin-polarised): 4.5 min on 16 vCPUs (Intel Xeon).", "r²SCAN single point with electric field gradients on a coarser k-mesh as a check (18 atoms, 240 k-points, spin-polarised): 3.9 min on 16 vCPUs (Intel Xeon).", "r²SCAN single point (18 atoms, 240 k-points, spin-polarised): 88 s on 16 vCPUs (AMD EPYC).", "Together these used 2.7 vCPU-hours."]}}